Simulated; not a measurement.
{"material": "amorphous SiO₂/largely crystalline HfO₂ with an oxide layer of Mo", "family": "dipole layers between amorphous silica and largely crystalline hafnia", "design": {"dopant": "Mo", "codopant": null, "share": 50}, "added_cations_1e14_per_cm2": {"Mo": 7.26}, "method": "Learned potentials made this structure. NEP89 quenched the two films, and PET-MAD relaxed them, and then, with every mass set to 25 u, melted the middle of the stack at 5000 K, held it at 3200 K for 4.5 ps, cooled it to 1400 K in 9 ps and then to 100 K, and relaxed it. r²SCAN at 500 eV (PAW, Γ point, dipole correction) then relaxed it for up to 12 steps, towards 0.12 eV/Å. Atoms tagged 0 stayed where the potentials put them, and those tagged 2 moved as one body. The undoped stacks' and crystalline oxides' values were calculated beforehand in the DFT code, with the same PAW files. A threshold shift is the vacuum step of a blank, which is the same stack with a layer of HfO₂, less this stack's.", "check_against_measurements": "This method missed its check: for six elements, differences between mean shifts were 0.32 V off, where 0.25 was allowed and predicting no change gives 0.44. That supports a large change's direction, and not its size. The other quantities are unchecked. No measured shift was compared for Mo.", "limits": "There is no silicon channel, gate metal or fixed charge, and the layer was put at the interface by hand. The potentials have no explicit long-range electrostatics. PET-MAD's energies favour large dipoles more than r²SCAN's do, so it probably exaggerates differences between layers. The slab's free faces can set its gap. The melt's height is fixed by an assumed volume for each oxide, which the added thickness mostly repeats.", "note": "This is one small glass. Its step scatters from glass to glass by 0.6 to 1.2 V, depending on the layer, so only the mean of many is a prediction. A state's shares are as the DFT code divides it among the atoms, and another division would give other shares.", "zero_of_the_shifts": "The blank only adds HfO₂ to HfO₂, which should shift nothing, yet its vacuum step lies 0.26 ± 0.05 V from that of the stack with no layer, for an unknown cause. So the zero of these shifts is unsure by about that much, and those from the blank were mostly more negative than the measured ones. This layer's mean shift is negative from the blank and positive from the stack with no layer, so the calculation doesn't show which way it moves a threshold.", "threshold_shift_of_all_cells_V": {"mean": -0.252, "standard_error": 0.083, "cells": 124, "mean_from_the_stack_with_no_layer": 0.008}, "r2SCAN": {"vacuum_step_hafnia_less_silica_eV": -1.045, "slab_gap_eV": 1.935, "highest_filled_state_shares": {"O": 0.96, "Si": 0.0, "Hf": 0.04, "Mo": 0.0}, "lowest_empty_state_shares": {"O": 0.38, "Si": 0.02, "Hf": 0.01, "Mo": 0.6}, "threshold_shift_V": -0.378, "largest_force_left_eV_per_angstrom": 1.423, "dopants": {"Mo": {"effective_coordination_number": 4.06, "oxygen_bond_angstrom": 1.806, "share_of_its_oxygens_on_Si": 0.18, "share_of_its_oxygens_on_Hf": 0.45}}, "Si_O_Si_bridges": 44, "oxygens_on_one_Si": 8, "O_O_bonds": 0}, "structure_from_the_learned_potentials": {"cell_angstrom": [10.5, 10.5, 31.0], "elements": "O O Si O O O O O O Si Si O Si Si Si O O O Si O O O Si O O O Si Si O O Si O O O Si O Si O O Si O O O O O Si O Si O Si Si O O Si Si Si O O O O O Si O O O O Si Si O O O O Hf Hf O Hf O O Hf O Hf O O Hf Hf O Hf O Hf O O O O O O Hf O O O O O Hf O Hf O O Hf Hf O O Hf O O O O O O O O O Hf O O O O Hf O O Hf Hf Hf O O Hf O Hf Hf O O O O O Hf O O O Mo O O O Mo O O O O O O O O O Mo O O Mo Mo Mo O O Mo O O O Mo O O O", "tags": "10000100011111010100010000011110100100011101110110011100100100010010101011121212111122212122221111112211112121212221212212112212111122222222112211111111111111111111111111111111", "positions_angstrom": [[6.654, 2.106, 11.191], [2.27, 1.735, 8.486], [4.449, 5.534, 6.288], [8.019, 7.15, 5.295], [8.524, 3.012, 6.52], [10.109, 5.589, 10.412], [5.318, 6.712, 5.547], [0.569, 9.319, 8.736], [6.514, 10.289, 7.786], [2.968, 0.789, 9.662], [2.24, 7.861, 11.939], [5.79, 8.552, 9.805], [0.01, 2.783, 12.593], [1.635, 0.252, 12.57], [6.81, 8.898, 8.603], [7.926, 6.294, 14.193], [5.598, 1.404, 5.923], [8.325, 9.049, 9.227], [6.651, 0.181, 6.188], [6.735, 7.722, 7.493], [9.37, 0.597, 7.939], [1.077, 2.097, 16.06], [8.494, 4.187, 7.633], [1.124, 5.967, 8.411], [9.398, 8.479, 6.986], [2.342, 7.92, 7.264], [1.857, 1.486, 6.898], [9.491, 4.105, 10.204], [4.397, 1.29, 10.254], [2.062, 6.507, 12.865], [2.408, 1.463, 15.385], [7.057, 4.287, 8.333], [3.635, 4.438, 12.81], [2.818, 5.676, 6.194], [5.484, 4.293, 8.678], [1.15, 3.868, 13.032], [4.62, 2.615, 6.42], [8.17, 0.663, 5.751], [8.886, 5.684, 7.216], [5.356, 8.554, 11.367], [2.402, 0.747, 13.908], [6.238, 4.306, 12.744], [1.88, 10.378, 6.666], [3.791, 8.184, 11.61], [0.267, 1.145, 12.68], [1.101, 6.039, 9.995], [4.791, 5.529, 7.883], [2.161, 4.954, 12.372], [5.591, 10.088, 11.884], [1.972, 9.331, 7.899], [1.638, 6.504, 6.944], [9.25, 2.811, 13.572], [8.252, 4.741, 20.197], [6.596, 3.738, 11.264], [9.27, 1.555, 6.616], [6.573, 7.714, 5.873], [1.486, 7.504, 10.545], [0.367, 1.914, 6.339], [4.869, 4.063, 5.688], [10.392, 8.951, 17.953], [4.868, 2.918, 8.022], [9.285, 6.987, 6.334], [3.149, 9.836, 8.891], [5.406, 4.303, 10.284], [9.59, 3.572, 8.661], [6.321, 9.27, 5.401], [5.381, 1.154, 11.546], [9.541, 9.507, 8.242], [2.147, 0.651, 11.076], [3.066, 2.214, 6.101], [2.096, 4.974, 10.75], [0.346, 6.641, 5.943], [4.845, 1.586, 21.182], [4.917, 5.152, 21.475], [10.323, 6.047, 22.002], [3.124, 0.718, 24.167], [6.342, 0.425, 22.023], [8.374, 9.81, 23.689], [1.311, 1.123, 20.94], [6.623, 7.405, 25.702], [8.428, 6.861, 21.422], [5.377, 4.804, 14.907], [3.209, 0.591, 16.438], [3.72, 0.326, 18.365], [10.124, 5.966, 24.179], [3.12, 4.592, 25.652], [8.377, 3.301, 25.275], [7.07, 8.464, 21.672], [4.875, 8.553, 25.273], [9.709, 8.493, 21.656], [1.375, 7.082, 23.886], [4.873, 1.837, 23.882], [4.874, 7.084, 23.884], [3.122, 9.842, 25.635], [6.296, 8.024, 17.8], [0.921, 2.822, 17.941], [10.094, 3.395, 21.552], [8.495, 7.123, 19.451], [2.229, 2.921, 21.264], [5.608, 0.121, 17.522], [10.122, 7.404, 25.701], [3.124, 5.965, 24.179], [3.917, 6.141, 17.608], [1.383, 4.62, 21.567], [3.206, 0.788, 22.044], [9.516, 3.878, 18.068], [6.623, 5.968, 24.176], [1.354, 8.225, 21.639], [10.128, 2.152, 25.695], [5.582, 3.364, 21.371], [8.374, 8.556, 25.273], [1.866, 6.859, 20.004], [8.379, 4.56, 23.696], [1.378, 1.836, 23.876], [1.37, 9.808, 23.688], [6.655, 5.967, 22.073], [6.626, 9.848, 25.645], [3.922, 4.83, 19.721], [4.88, 9.809, 23.689], [10.129, 4.594, 25.653], [8.382, 10.114, 21.466], [3.124, 2.148, 25.702], [8.307, 9.735, 19.54], [10.338, 1.891, 19.465], [4.87, 4.558, 23.696], [4.874, 3.301, 25.277], [3.378, 2.806, 15.016], [6.625, 4.595, 25.647], [4.688, 3.862, 18.1], [5.07, 9.012, 21.705], [8.248, 5.505, 18.2], [6.342, 5.029, 18.125], [8.373, 7.085, 23.884], [10.126, 0.717, 24.169], [6.624, 2.155, 25.698], [1.374, 8.552, 25.273], [6.624, 0.719, 24.17], [3.127, 7.402, 25.705], [10.124, 9.846, 25.644], [8.376, 1.836, 23.882], [10.143, 0.643, 22.018], [3.049, 5.638, 22.121], [1.377, 3.301, 25.275], [1.374, 4.557, 23.693], [1.168, 6.339, 17.376], [3.617, 8.748, 18.226], [8.918, 0.936, 14.123], [8.058, 10.063, 16.948], [4.875, 1.903, 12.934], [8.023, 4.29, 10.821], [4.832, 7.493, 18.468], [7.642, 2.001, 18.357], [10.016, 10.458, 14.958], [6.194, 7.376, 12.137], [1.529, 9.14, 12.627], [5.651, 2.623, 16.624], [1.529, 9.716, 20.469], [10.294, 2.997, 11.025], [4.619, 2.106, 19.144], [2.646, 3.943, 17.594], [6.319, 6.311, 13.725], [3.26, 8.315, 22.098], [7.996, 1.874, 20.882], [6.848, 1.272, 17.029], [9.028, 3.06, 20.197], [8.73, 8.733, 17.983], [4.699, 10.198, 20.146], [8.154, 10.481, 12.958], [2.14, 5.732, 18.605], [8.614, 7.089, 17.022], [7.599, 1.491, 15.297], [1.056, 4.469, 19.444], [4.674, 3.483, 13.963], [5.529, 7.358, 14.787], [5.035, 7.261, 20.252], [2.068, 1.368, 18.869]]}, "structure_after_r2SCAN": {"cell_angstrom": [10.5, 10.5, 31.0], "elements": "O O Si O O O O O O Si Si O Si Si Si O O O Si O O O Si O O O Si Si O O Si O O O Si O Si O O Si O O O O O Si O Si O Si Si O O Si Si Si O O O O O Si O O O O Si Si O O O O Hf Hf O Hf O O Hf O Hf O O Hf Hf O Hf O Hf O O O O O O Hf O O O O O Hf O Hf O O Hf Hf O O Hf O O O O O O O O O Hf O O O O Hf O O Hf Hf Hf O O Hf O Hf Hf O O O O O Hf O O O Mo O O O Mo O O O O O O O O O Mo O O Mo Mo Mo O O Mo O O O Mo O O O", "tags": "10000100011111010100010000011110100100011101110110011100100100010010101011121212111122212122221111112211112121212221212212112212111122222222112211111111111111111111111111111111", "positions_angstrom": [[6.678, 2.078, 11.168], [2.27, 1.735, 8.486], [4.449, 5.534, 6.288], [8.019, 7.15, 5.295], [8.524, 3.012, 6.52], [10.097, 5.591, 10.395], [5.318, 6.712, 5.547], [0.569, 9.319, 8.736], [6.514, 10.289, 7.786], [2.989, 0.788, 9.633], [2.229, 7.878, 11.892], [5.782, 8.547, 9.792], [0.033, 2.877, 12.621], [1.666, 0.223, 12.467], [6.81, 8.898, 8.603], [7.83, 6.154, 14.116], [5.598, 1.404, 5.923], [8.323, 9.042, 9.216], [6.651, 0.181, 6.188], [6.735, 7.722, 7.493], [9.37, 0.597, 7.939], [1.07, 1.92, 15.841], [8.494, 4.187, 7.633], [1.124, 5.967, 8.411], [9.398, 8.479, 6.986], [2.342, 7.92, 7.264], [1.857, 1.486, 6.898], [9.475, 4.108, 10.209], [4.423, 1.238, 10.236], [2.178, 6.538, 12.834], [2.447, 1.394, 15.153], [7.057, 4.287, 8.333], [3.665, 4.335, 12.797], [2.818, 5.676, 6.194], [5.484, 4.293, 8.678], [1.073, 4.029, 13.072], [4.62, 2.615, 6.42], [8.17, 0.663, 5.751], [8.886, 5.684, 7.216], [5.334, 8.564, 11.349], [2.547, 0.549, 13.77], [6.249, 4.18, 12.811], [1.88, 10.378, 6.666], [3.738, 8.362, 11.572], [0.428, 1.264, 12.725], [1.106, 6.003, 10.0], [4.791, 5.529, 7.883], [2.257, 4.955, 12.393], [5.697, 10.075, 11.881], [1.972, 9.331, 7.899], [1.638, 6.504, 6.944], [9.183, 2.687, 13.484], [8.509, 4.899, 19.776], [6.59, 3.71, 11.294], [9.27, 1.555, 6.616], [6.573, 7.714, 5.873], [1.509, 7.474, 10.503], [0.367, 1.914, 6.339], [4.869, 4.063, 5.688], [10.6, 9.005, 17.433], [4.868, 2.918, 8.022], [9.285, 6.987, 6.334], [3.149, 9.836, 8.891], [5.419, 4.283, 10.289], [9.59, 3.572, 8.661], [6.321, 9.27, 5.401], [5.411, 1.128, 11.521], [9.541, 9.507, 8.242], [2.117, 0.66, 10.989], [3.066, 2.214, 6.101], [2.093, 4.947, 10.76], [0.346, 6.641, 5.943], [5.24, 1.708, 20.716], [5.25, 5.341, 21.028], [10.645, 6.195, 21.54], [3.459, 0.848, 23.712], [6.728, 0.576, 21.586], [8.709, 9.94, 23.233], [1.656, 1.27, 20.609], [6.958, 7.535, 25.246], [8.752, 6.981, 20.988], [5.139, 5.031, 14.809], [3.288, 0.596, 16.236], [3.86, 0.295, 18.101], [10.458, 6.096, 23.723], [3.455, 4.722, 25.196], [8.712, 3.431, 24.819], [7.42, 8.584, 21.247], [5.21, 8.683, 24.817], [10.039, 8.628, 21.128], [1.71, 7.212, 23.43], [5.207, 1.966, 23.426], [5.209, 7.214, 23.428], [3.457, 9.972, 25.18], [6.381, 7.85, 17.596], [1.145, 2.838, 17.604], [10.364, 3.53, 21.213], [8.789, 7.216, 18.982], [2.535, 3.079, 20.851], [5.597, 0.112, 16.967], [10.457, 7.534, 25.246], [3.459, 6.095, 23.723], [3.852, 6.309, 16.957], [1.688, 4.77, 21.119], [3.588, 0.948, 21.578], [9.708, 3.885, 17.795], [6.958, 6.098, 23.72], [1.699, 8.328, 21.12], [10.463, 2.281, 25.239], [5.834, 3.541, 20.77], [8.709, 8.686, 24.818], [2.103, 6.98, 19.428], [8.714, 4.69, 23.24], [1.713, 1.966, 23.421], [1.704, 9.937, 23.232], [6.999, 6.068, 21.642], [6.961, 9.978, 25.189], [4.45, 5.253, 19.055], [5.214, 9.938, 23.234], [10.464, 4.724, 25.197], [8.714, 10.225, 20.996], [3.459, 2.278, 25.246], [8.565, 9.818, 19.034], [10.611, 1.979, 19.142], [5.204, 4.688, 23.24], [5.208, 3.431, 24.821], [3.161, 2.841, 14.749], [6.959, 4.724, 25.191], [4.926, 3.86, 17.568], [5.411, 9.117, 21.284], [8.47, 5.534, 17.77], [6.615, 4.953, 17.526], [8.707, 7.215, 23.428], [10.461, 0.846, 23.713], [6.959, 2.284, 25.242], [1.709, 8.681, 24.817], [6.959, 0.849, 23.714], [3.461, 7.532, 25.249], [10.458, 9.976, 25.188], [8.71, 1.966, 23.426], [10.428, 0.769, 21.572], [3.357, 5.771, 21.624], [1.712, 3.43, 24.819], [1.709, 4.686, 23.238], [1.059, 6.236, 16.89], [3.865, 8.694, 18.09], [8.913, 0.706, 13.456], [8.095, 9.938, 16.386], [4.852, 1.875, 12.884], [8.012, 4.286, 10.845], [4.921, 7.29, 18.231], [7.703, 2.02, 17.29], [9.799, 10.149, 14.424], [6.045, 7.321, 12.127], [1.405, 9.132, 12.502], [5.703, 2.614, 15.594], [1.924, 9.872, 20.003], [10.298, 3.024, 11.044], [4.884, 2.19, 18.628], [2.87, 3.979, 17.23], [6.191, 6.378, 13.796], [3.57, 8.454, 21.643], [8.19, 2.039, 20.2], [6.984, 0.891, 16.228], [9.351, 3.236, 19.81], [8.961, 8.716, 17.569], [5.104, 10.329, 19.736], [8.673, 10.443, 11.97], [2.265, 5.844, 17.997], [8.791, 7.131, 16.585], [7.266, 0.855, 14.34], [1.337, 4.563, 19.036], [4.789, 3.356, 14.053], [5.702, 7.638, 14.821], [5.354, 7.35, 20.035], [2.355, 1.524, 18.594]]}, "run_times": ["melt and quench of 2 cells with the learned potential PET-MAD, 64 runs (176 atoms): 2,245 to 7,920 s each on 4 vCPUs (AMD EPYC, Intel Xeon).", "r²SCAN relaxation, 128 runs (176 atoms): 134 to 1,519 s each on 16 vCPUs (AMD EPYC, Intel Xeon).", "HSE06 single point, 4 runs (176 atoms): 613 to 1,022 s each on 16 vCPUs (AMD EPYC, Intel Xeon)."]}